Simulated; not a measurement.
{"film": "amorphous Ga–Zn oxide (Ga:Zn = 5:1)", "defect": "one added H", "method": "Plane-wave PAW DFT in VASP 6.6.1, with the potentials In_d, Ga_d_GW, Zn, O and H, at 450 eV, in a periodic amorphous cell of about 72 metal atoms, made self-consistent at the one k-point (¼, ¼, ¼). Each run begins with a rough one in PBEsol, which in a charged cell gives a BRMIX warning, as it starts from neutral atoms. Every run is a single point at a structure that r²SCAN relaxed in our DFT code, in a cell that a learned potential had quenched. A defect's structure is a minimum from a search about one site. It needn't be the lowest there, nor its charge the stable one. The cell has one defect for about 100 O, and a uniform background cancels any charge. Its O are matched to the perfect film's by the least movement, which also names any vacant site, and a distance from the defect is from the nearest of that site and its H. The O K edge is the absorption of X-rays by one O's 1s electron, in the dipole approximation, as the mean of three polarisations. The cell is made self-consistent, without spin, with a whole 1s electron or half of one taken from that O and from the cell, in the meta-GGA r²SCAN or LAK. With that density held, the empty levels are found at four special k-points. A line's energy is its level, plus the cost in total energy of the whole hole in the same functional, plus one constant for each method, which puts crystalline ZnO's highest peak at 537.6 eV, the median of seven published spectra, which span 1.1 eV. Lines are Gaussians, 1 eV wide at half height, and there are no vibrations or excitations of a second electron. Everything is for 528 to 548 eV. The edge is where the cross-section first reaches 0.25 Mb, the mean energy is weighted by it, and a peak is a maximum that stands out by 3% of the highest. An initial-state shift is the depth of r²SCAN's 1s level with no hole, less the mean in the perfect cell. For that, the levels of the half of the atoms that lie furthest from the defect are aligned with the perfect cell's. The O is the hydroxyl's, or at a vacancy the one within 4 Å whose level the vacancy changes most, up or down. It's compared with the O at the same site of the perfect film. A film's spectrum would be the mean over all its O. The initial-state shifts aren't corrected for the charged defect's periodic images or background. In, Ga and Zn count as bonded to O within 2.65, 2.35 and 2.5 Å, and to H within 2.45, 2.2 and 2.25, and H to O within 1.3.", "film's_making": "The film is modelled by 8 cubic, periodic and stoichiometric cells of 174 atoms, with no surface and no hydrogen of their own. A learned potential cooled each from a melt, at 10 K/ps from 1,900 to 700 K, at no pressure. r²SCAN relaxed the cells to zero pressure, though a cube keeps a shear stress of about 1 GPa, and aged them: it put a vacancy (neutral, and +2) or a proton at each O, or a hydride beside each metal atom, relaxed, undid that and relaxed again, and kept any form that was over 0.04 eV lower with no O–O or metal–metal bond. A wider search can still find lower ones. A sputtered or ALD film isn't made so, and its structure may differ.", "known_errors": "At three sites in r²SCAN with a whole hole, a 3×3×3 mesh in place of the four k-points changed the cross-section by 1% on average, and moved the edge and peaks by at most 0.1 eV, though a faint peak can come or go. No larger cell was tried, and no second code has repeated a spectrum.", "lab_check": "Six measured peaks of crystalline β-Ga₂O₃, In₂O₃ and Mg(OH)₂ were compared with our nearest ones. On the scale that we had fixed beforehand, from the highest peaks of ZnO and MgO, r²SCAN's with a whole hole were 1.0 eV off on average, or 30% of the peaks' spacing, which misses our bar of 15%. That matched different peaks of MgO, so after seeing the spectra we set the scale here on ZnO alone. On it the miss is 0.5 eV (15%) with a whole hole in either functional, which is no fresh test. Half a hole does as well on the oxides, but gives no separate first peak in the hydroxide. The heights weren't checked, and we found no measured spectrum of a film like these or of a defect.", "series": "O K edges: added H atoms in amorphous Ga–Zn oxide (Ga:Zn = 5:1)", "cell": {"name": "cell 7, site 72", "atoms_with_no_defect": "Ga60 Zn12 O102", "side_Å": 12.86, "film's_density_g/cm³": 5.2}, "charge": "+1", "hydrogen_is": "a hydroxyl", "atoms_within_4_Å_of_the_defect_or_described_below,_by_their_numbers_in_this_cell,_xyz_in_Å": "H 174: 0.00 0.00 0.00; O 99: -0.56 -0.29 0.78; O 150: 0.37 0.85 -1.32; Ga 49: -2.01 -1.18 -0.18; Ga 19: 0.08 0.91 2.20; Ga 39: -0.57 2.28 -0.75; Ga 53: -0.10 -0.38 -2.56; O 128: -0.27 2.52 1.08; O 159: -1.84 -0.78 -2.02; O 77: -0.70 -2.78 -0.25; O 133: 2.77 -0.71 1.23; O 102: -3.25 0.28 0.44; O 89: 0.61 -0.51 3.23; Ga 10: 1.71 -1.66 2.38; O 73: 0.77 -2.00 -2.62; O 105: 1.90 1.82 2.35; O 162: -2.35 2.70 -0.75; Ga 22: 0.18 -3.45 -1.72; Ga 42: -0.49 -3.68 1.36; O 156: -1.06 1.76 3.42; O 75: 2.46 3.14 0.01", "about_this_form": ["The film doesn't go back once this defect is undone, so its changes include a lasting rearrangement."], "O": "atom 99", "is": "a hydroxyl's O", "neighbours_(and_how_many_O_each_metal_has)": "Ga at 1.96 Å (5 O), Ga at 1.97 Å (5 O); H at 1.005 Å", "from_the_defect_Å": 1.01, "in_the_perfect_film": "Ga at 1.89 Å (5 O), Ga at 1.92 Å (5 O), Ga at 2.04 Å (5 O)", "moved_from_there_Å": 0.67, "initial-state_shift_in_r²SCAN_eV": 0.54, "of_which_the_change_from_the_perfect_film_eV": 0.84, "absorption_in_the_perfect_film": {"cross-section_in_Mb_at_every_0.5_eV_from_528_eV": {"r²SCAN, whole hole": "0.00 0.00 0.00 0.00 0.00 0.00 0.02 0.09 0.21 0.40 0.66 1.05 1.34 1.20 0.91 0.81 0.77 0.62 0.46 0.39 0.40 0.41 0.40 0.48 0.60 0.68 0.77 0.84 0.80 0.72 0.63 0.55 0.47 0.39 0.37 0.35 0.34 0.36 0.35 0.34 0.34", "r²SCAN, half a hole": "0.00 0.00 0.00 0.00 0.00 0.01 0.04 0.10 0.22 0.33 0.48 0.76 1.12 1.32 1.21 1.08 0.98 0.78 0.60 0.54 0.51 0.45 0.48 0.57 0.65 0.71 0.83 0.91 0.97 0.95 0.83 0.75 0.63 0.52 0.47 0.44 0.44 0.44 0.41 0.39 0.43", "LAK, whole hole": "0.00 0.00 0.00 0.00 0.00 0.01 0.04 0.11 0.23 0.43 0.70 1.09 1.31 1.17 0.92 0.78 0.68 0.53 0.41 0.38 0.42 0.41 0.37 0.45 0.57 0.65 0.73 0.80 0.78 0.70 0.61 0.54 0.48 0.39 0.35 0.34 0.34 0.36 0.36 0.34 0.34"}, "peaks_in_eV_(and_Mb)": {"r²SCAN, whole hole": "534.1 (1.34), 541.5 (0.84)", "r²SCAN, half a hole": "534.5 (1.32), 542.2 (0.98)", "LAK, whole hole": "534.0 (1.31), 538.2 (0.43), 541.6 (0.81)"}, "edge_eV": {"r²SCAN, whole hole": 532.12, "r²SCAN, half a hole": 532.14, "LAK, whole hole": 532.06}, "mean_energy_eV": {"r²SCAN, whole hole": 538.87, "r²SCAN, half a hole": 539.26, "LAK, whole hole": 538.83}}, "absorption_with_the_defect": {"cross-section_in_Mb_at_every_0.5_eV_from_528_eV": {"r²SCAN, whole hole": "0.00 0.00 0.00 0.00 0.00 0.00 0.00 0.00 0.00 0.02 0.07 0.20 0.45 0.73 1.02 1.05 0.90 0.86 1.03 1.12 0.93 0.70 0.77 1.06 1.00 0.76 0.65 0.55 0.47 0.52 0.58 0.56 0.52 0.50 0.46 0.47 0.50 0.49 0.48 0.47 0.45", "r²SCAN, half a hole": "0.00 0.00 0.00 0.00 0.00 0.00 0.00 0.00 0.01 0.03 0.09 0.19 0.31 0.47 0.70 0.89 0.93 0.89 0.99 1.03 0.82 0.64 0.68 0.80 0.90 1.07 1.11 0.92 0.79 0.78 0.78 0.77 0.76 0.66 0.59 0.61 0.60 0.59 0.59 0.58 0.57", "LAK, whole hole": "0.00 0.00 0.00 0.00 0.00 0.00 0.00 0.00 0.00 0.02 0.06 0.18 0.42 0.72 1.02 1.08 0.95 0.93 1.04 1.03 0.83 0.67 0.80 1.04 0.91 0.69 0.62 0.57 0.49 0.52 0.59 0.59 0.54 0.50 0.47 0.46 0.48 0.47 0.47 0.47 0.46"}, "peaks_in_eV_(and_Mb)": {"r²SCAN, whole hole": "535.3 (1.08), 537.4 (1.13), 539.6 (1.09), 543.1 (0.58), 546.1 (0.50)", "r²SCAN, half a hole": "535.8 (0.94), 537.3 (1.04), 540.8 (1.13)", "LAK, whole hole": "535.3 (1.10), 537.2 (1.07), 539.6 (1.04), 543.2 (0.60)"}, "edge_eV": {"r²SCAN, whole hole": 533.61, "r²SCAN, half a hole": 533.75, "LAK, whole hole": 533.67}, "mean_energy_eV": {"r²SCAN, whole hole": 539.85, "r²SCAN, half a hole": 540.56, "LAK, whole hole": 539.85}}, "change_from_the_perfect_film_eV": {"edge": {"r²SCAN, whole hole": 1.49, "r²SCAN, half a hole": 1.61, "LAK, whole hole": 1.62}, "mean energy": {"r²SCAN, whole hole": 0.97, "r²SCAN, half a hole": 1.3, "LAK, whole hole": 1.02}}, "run_times": ["r²SCAN ground state, with core levels and field gradients, in VASP, 2 runs (174 to 175 atoms): 684 to 826 s each on 16 vCPUs (AMD EPYC).", "r²SCAN single point with a core hole, and its absorption at that density, in VASP, 2 runs (174 to 175 atoms): 1,658 to 1,769 s each on 16 vCPUs (Intel Xeon).", "r²SCAN single point with half a core hole, and its absorption at that density, in VASP, 2 runs (174 to 175 atoms): 1,529 to 2,057 s each on 16 vCPUs (AMD EPYC, Intel Xeon).", "LAK single point with a core hole, and its absorption at that density, in VASP, 2 runs (174 to 175 atoms): 1,647 to 2,144 s each on 16 vCPUs (AMD EPYC, Intel Xeon).", "LAK ground state, with core levels and field gradients, in VASP, 2 runs (174 to 175 atoms): 458 to 573 s each on 16 vCPUs (Intel Xeon)."]}